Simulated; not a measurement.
{"subject": "A step of wet etching: the Si–Si bond of Si(OH)₃–SiH₃, attacked in water by HF with acetic acid, with 3 further water molecules", "context": "The cluster is a free molecule that stands for one site of silicon, with no lattice to hold it. The etchant is met in HF diluted with acetic acid. Clusters and etchants are crossed systematically, so this needn't be a workable etch, and one step's rate isn't a film's etch rate.", "cluster_smiles": "O[Si:1](O)(O)[SiH3:2]", "etchant_smiles": "[FH:3].CC(O)=O", "numbered_atoms": "1 is the centre, 2 leaves it, and 3 or an atom like it attacks. Protons on N, O, S and halogens are free to move, so the names are of the starting forms.", "total_charge": 0, "method": {"search": "A learned potential (OrbMol-v2), with a correction for the solvent that we fitted to DFT, searched at random for the complexes, intermediates and saddles, with protons passing directly or by way of the other molecules. It kept only paths on which the named etchant breaks the named bond, though a water may bind the centre too, and which leave the cluster's other bonds whole. So an attack by another of the molecules, on another bond or on a capping group may be faster. Most of that search ran on a quicker network that we taught to copy the potential, which then refined the lowest. All structures are closed shells, so no path by way of radicals, or of the solid's own electrons and holes, was searched.", "structures_and_vibrations": "B3LYP-D4 in PySCF, in a C-PCM continuum of water with SMD's radii (but at least 2 Å for metals), then converged the lowest candidates, followed each saddle downhill to both its ends by relaxations in short steps, and gave the vibrations, by differences of its forces. Its basis is def2-SVP on H to F, and def2-TZVP on heavier atoms without the main groups' f functions, with diffuse functions on N, chalcogens and halogens. Every structure, vibration and energy here is from DFT or beyond. ", "energies": "Final energies are single points by PySCF, in the def2-TZVPD basis with density fitting, in SMD's continuum of water at 25 °C, with SMD18's radii for Br and I and at least 2 Å for each metal. Elements past Kr have def2's scalar-relativistic core potentials, and there is no other relativity, no spin–orbit coupling and no counterpoise correction. The second continuum is C-PCM, with 1.2 times the van der Waals radii (1.32 Å for H, and at least 2.4 Å for metals) and no surface tensions. The values in a vacuum are on the same structures. There most ions with two or more negative charges don't bind their last electrons, which only the basis holds in. CCSD(T) is a composite estimate of its basis limit in a vacuum, with ωB97M-V's solvation energy added: Hartree–Fock in quadruple zeta, MP2's correlation extrapolated from triple and quadruple zeta (both by PySCF), and Psi4's DLPNO-CCSD(T) less its local MP2 in triple zeta, with its normal cut-offs, but for a tight one on pairs and looser ones on triples. The bases are jun-cc-pV(n+d)Z for H, B to F and Al to Cl, cc-pwCVnZ for the d block, and aug-cc-pwCVnZ less its highest diffuse shell for the heavier p block, with core potentials from Cu on. The d block's outer cores and the heavier p block's d shells are correlated, and other cores are frozen. On 14 small reactions of ours, the local approximation was 0.014 eV (0.6% of their mean size) from canonical CCSD(T) on average, and at most 0.04 eV (3%), and bound every complex a little too weakly.", "charges_and_bond_orders": "Charges, Wiberg's bond orders (both in intrinsic atomic orbitals) and frontier levels are ωB97M-V's in SMD. Atoms are numbered by their lines in that point's own structure, and angles are in degrees.", "free_energies": "A free energy adds to each method's energy the zero-point and thermal terms of a rigid rotor and harmonic oscillator, with Grimme's free-rotor entropy for soft modes, at 1 mol/L. Each state is the lowest arrangement that was found for it, with no symmetry number or entropy of conformers, so values are for one bond. Changes of conformer and of hydrogen bonds, the moves of protons away from an intermediate's centre or within the reactants' and products' complexes, and a metal's uptake of water are all taken to be fast.", "barriers_and_rates": "The barrier is the largest rise in free energy along the path, from the separate reactants, their complex, or any intermediate that is reached before that rise's top. B3LYP-D4, with estimated thermal terms, judges which minima off the path are so reached. But where such a minimum seemed deep enough to raise the barrier, and its way in lay within about 30 kJ/mol of that top, ωB97M-V at 25 °C settles it for all methods. Every method's barrier is along the path that is lowest by ωB97M-V, which needn't be its own lowest. Rates are Eyring's, with no tunnelling or recrossing. The continuum is that of pure water at 25 °C at every temperature, which is a rough stand-in for a hot or concentrated bath, and its own entropy is counted in the energy. Bringing molecules together costs a gas's entropy here, so a barrier from the separate reactants probably grows too fast with temperature, by roughly 15 kJ/mol in 100 K, and these rates give no reliable activation energy."}, "known_errors": "These calculations missed their check against measurements, in every method. On 31 measured rates of molecules in water, ωB97M-V's barriers are 13 kJ/mol (17%) off on average, which is over a hundredfold in rate. It orders 49 of 53 clearly different pairs of molecules' rates rightly, but its differences are about as far off as the measured ones are large. Against 19 etch rates of Si, Ge and their compounds, each taken as one site's barrier, it's 27 kJ/mol (30%) off, and orders only 16 of 21 clear pairs rightly, so it doesn't predict selectivities. Its 22 activation energies are 30 kJ/mol (51%) too low on average. No molecule tested an oxidation, fluoride's attack on Si, or any bond of Si or Ge but Si–O, and nothing tested HfO₂, ZrO₂, a low-k film or any III–V compound but AlN. For Si–Si and Si–H bonds, ωB97M-V's barriers are 4 kJ/mol (5%) off on average against five etch rates of silicon, in baths with no oxidant. In our own tests, three new searches in place of the one, with an earlier and less thorough way of following them up, moved 102 barriers by 4 kJ/mol (6%) on average, 13 of them by over 10, and by at most 26. Converging and vibrating the structures again in a triple-zeta basis on every atom moved 21 smaller cases' barriers by 1.2 kJ/mol (1.4%) on average, and by at most 4. The forces leave out the grid's response. Adding it, on a finer grid, moved 34 structures' free energies by 0.3 kJ/mol on average (0.4% of a typical barrier), and by at most 3.", "separate_reactants": {"about": "The zero of every level is the cluster alone at 1 mol/L, and the etchant together with its waters at 1 mol/L, each in the continuum. That leaves out the coming together of C₂H₄O₂ and HF from a dilute bath, whose free energy is +5 kJ/mol by ωB97M-V at 1 mol/L, from three waters round each.", "cluster": {"centre": "Si2", "centre's_charge": 1.56, "centre's_neighbours": [{"atoms": "Si2–Si5", "group": "SiH₃, which leaves", "length_ang": 2.341, "bond_order": 0.9, "charge": 0.3}, {"atoms": "Si2–O1", "group": "OH", "length_ang": 1.649, "bond_order": 0.74, "charge": -0.91, "hydrogen_bonds_accepted": 0, "angle_from_the_leaving_atom": 114}, {"atoms": "Si2–O3", "group": "OH", "length_ang": 1.648, "bond_order": 0.76, "charge": -0.91, "hydrogen_bonds_accepted": 0, "angle_from_the_leaving_atom": 105}, {"atoms": "Si2–O4", "group": "OH", "length_ang": 1.649, "bond_order": 0.74, "charge": -0.91, "hydrogen_bonds_accepted": 0, "angle_from_the_leaving_atom": 114}], "highest_filled_eV": -10.131, "lowest_empty_eV": 0.69}, "etchant_with_its_waters": {"molecules": "C₂H₄O₂ + HF + 3 H₂O", "highest_filled_eV": -10.749}}, "mechanism": "associative: the centre takes a new group, and the bond breaks afterwards", "lowest_path_found": [{"point": "the reactants' complex", "molecules": "Si₂H₆O₃ + C₂H₄O₂ + HF + 3 H₂O", "free_energy_at_25_C_kJ_per_mol": {"ωB97M-V": 16.5, "PBE0-D3(BJ)": 10.6, "r²SCAN-D4": 10.0, "LC-ωPBE-D3(BJ)": 16.0, "ωB97M-V in C-PCM": 15.3}, "energy_without_thermal_terms_by_ωB97M-V_kJ_per_mol": -40.4, "centre": "Si2", "centre's_charge": 1.53, "centre's_neighbours": [{"atoms": "Si2–Si5", "group": "SiH₃, which leaves", "length_ang": 2.341, "bond_order": 0.91, "charge": 0.32}, {"atoms": "Si2–O1", "group": "OH", "length_ang": 1.667, "bond_order": 0.69, "charge": -0.88, "hydrogen_bonds_accepted": 1, "angle_from_the_leaving_atom": 112}, {"atoms": "Si2–O3", "group": "OH", "length_ang": 1.647, "bond_order": 0.72, "charge": -0.89, "hydrogen_bonds_accepted": 1, "angle_from_the_leaving_atom": 113}, {"atoms": "Si2–O4", "group": "OH", "length_ang": 1.63, "bond_order": 0.81, "charge": -0.93, "hydrogen_bonds_accepted": 0, "angle_from_the_leaving_atom": 109}], "imaginary_modes_counted_as_real_per_cm": ["44i"]}, {"point": "saddle 1", "what": "Between the two ends of its descents, Si2–F6 forms.", "unstable_mode_per_cm": "118i", "that_mode_mostly_changes": ["Si2–F6"], "free_energy_at_25_C_kJ_per_mol": {"ωB97M-V": 52.0, "PBE0-D3(BJ)": 51.0, "r²SCAN-D4": 43.0, "LC-ωPBE-D3(BJ)": 53.9, "ωB97M-V in C-PCM": 57.1}, "energy_without_thermal_terms_by_ωB97M-V_kJ_per_mol": -17.9, "centre": "Si2", "centre's_charge": 1.51, "centre's_neighbours": [{"atoms": "Si2–Si5", "group": "SiH₃, which leaves", "length_ang": 2.33, "bond_order": 0.91, "charge": 0.33}, {"atoms": "Si2–O1", "group": "OH", "length_ang": 1.705, "bond_order": 0.64, "charge": -0.86, "hydrogen_bonds_accepted": 1, "angle_from_the_leaving_atom": 107}, {"atoms": "Si2–O3", "group": "OH", "length_ang": 1.653, "bond_order": 0.74, "charge": -0.89, "hydrogen_bonds_accepted": 1, "angle_from_the_leaving_atom": 116}, {"atoms": "Si2–O4", "group": "OH", "length_ang": 1.667, "bond_order": 0.71, "charge": -0.88, "hydrogen_bonds_accepted": 1, "angle_from_the_leaving_atom": 119}, {"atoms": "Si2–F6", "group": "F", "length_ang": 2.323, "bond_order": 0.16, "charge": -0.68, "hydrogen_bonds_accepted": 1, "angle_from_the_leaving_atom": 75}]}, {"point": "intermediate 1", "what": "an adduct", "molecules": "Si₂H₆O₃F⁻ + C₂H₄O₂ + H₃O⁺ + 2 H₂O", "free_energy_at_25_C_kJ_per_mol": {"ωB97M-V": 38.9, "PBE0-D3(BJ)": 39.1, "r²SCAN-D4": 31.1, "LC-ωPBE-D3(BJ)": 41.8, "ωB97M-V in C-PCM": 42.6}, "energy_without_thermal_terms_by_ωB97M-V_kJ_per_mol": -36.0, "centre": "Si2", "centre's_charge": 1.54, "centre's_neighbours": [{"atoms": "Si2–Si5", "group": "SiH₃, which leaves", "length_ang": 2.349, "bond_order": 0.88, "charge": 0.28}, {"atoms": "Si2–O1", "group": "OH", "length_ang": 1.776, "bond_order": 0.54, "charge": -0.85, "hydrogen_bonds_accepted": 1, "angle_from_the_leaving_atom": 97}, {"atoms": "Si2–O3", "group": "OH", "length_ang": 1.677, "bond_order": 0.7, "charge": -0.89, "hydrogen_bonds_accepted": 1, "angle_from_the_leaving_atom": 119}, {"atoms": "Si2–O4", "group": "OH", "length_ang": 1.688, "bond_order": 0.69, "charge": -0.87, "hydrogen_bonds_accepted": 1, "angle_from_the_leaving_atom": 122}, {"atoms": "Si2–F6", "group": "F", "length_ang": 1.849, "bond_order": 0.38, "charge": -0.62, "hydrogen_bonds_accepted": 1, "angle_from_the_leaving_atom": 84}]}, {"point": "saddle 2", "what": "Between the two ends of its descents, Si2–Si5 breaks and H15 moves from O3 to Si5.", "unstable_mode_per_cm": "90i", "that_mode_mostly_changes": ["Si2–Si5", "Si5–H15"], "free_energy_at_25_C_kJ_per_mol": {"ωB97M-V": 68.1, "PBE0-D3(BJ)": 70.1, "r²SCAN-D4": 67.2, "LC-ωPBE-D3(BJ)": 87.4, "ωB97M-V in C-PCM": 78.5}, "energy_without_thermal_terms_by_ωB97M-V_kJ_per_mol": 10.3, "centre": "Si2", "centre's_charge": 1.95, "centre's_neighbours": [{"atoms": "Si2–Si5", "group": "SiH₃, which leaves", "length_ang": 3.344, "bond_order": 0.16, "charge": -0.3}, {"atoms": "Si2–O1", "group": "OH", "length_ang": 1.631, "bond_order": 0.77, "charge": -0.9, "hydrogen_bonds_accepted": 0, "angle_from_the_leaving_atom": 82}, {"atoms": "Si2–O3", "group": "OH", "length_ang": 1.646, "bond_order": 0.72, "charge": -0.88, "hydrogen_bonds_accepted": 1, "angle_from_the_leaving_atom": 78}, {"atoms": "Si2–O4", "group": "OH", "length_ang": 1.643, "bond_order": 0.72, "charge": -0.87, "hydrogen_bonds_accepted": 1, "angle_from_the_leaving_atom": 78}, {"atoms": "Si2–F6", "group": "F", "length_ang": 1.614, "bond_order": 0.6, "charge": -0.6, "hydrogen_bonds_accepted": 0, "angle_from_the_leaving_atom": 177}], "other_changing_bonds": [{"atoms": "Si5–H15", "length_ang": 2.661, "bond_order": 0.05}], "other_imaginary_modes_counted_as_real_per_cm": ["19i"]}, {"point": "the products' complex", "molecules": "SiH₃O₃F + C₂H₄O₂ + SiH₄ + 3 H₂O", "free_energy_at_25_C_kJ_per_mol": {"ωB97M-V": -120.6, "PBE0-D3(BJ)": -100.5, "r²SCAN-D4": -114.7, "LC-ωPBE-D3(BJ)": -107.6, "ωB97M-V in C-PCM": -120.6}, "energy_without_thermal_terms_by_ωB97M-V_kJ_per_mol": -170.5, "centre": "Si2", "centre's_charge": 2.0, "centre's_neighbours": [{"atoms": "Si2–Si5", "group": "SiH₄, which leaves", "length_ang": 4.093, "bond_order": 0, "charge": 0.56}, {"atoms": "Si2–O1", "group": "OH", "length_ang": 1.621, "bond_order": 0.76, "charge": -0.91, "hydrogen_bonds_accepted": 1}, {"atoms": "Si2–O3", "group": "OH", "length_ang": 1.625, "bond_order": 0.75, "charge": -0.91, "hydrogen_bonds_accepted": 1}, {"atoms": "Si2–O4", "group": "OH", "length_ang": 1.615, "bond_order": 0.8, "charge": -0.94, "hydrogen_bonds_accepted": 0}, {"atoms": "Si2–F6", "group": "F", "length_ang": 1.614, "bond_order": 0.62, "charge": -0.59, "hydrogen_bonds_accepted": 0}], "imaginary_modes_counted_as_real_per_cm": ["25i"]}], "barrier": {"at_25_C_kJ_per_mol": {"ωB97M-V": 68.1, "PBE0-D3(BJ)": 70.1, "r²SCAN-D4": 67.2, "LC-ωPBE-D3(BJ)": 87.4, "ωB97M-V in C-PCM": 78.5}, "range_over_the_methods_kJ_per_mol": 20.2, "that_range_as_percent_of_ωB97M-V's_barrier": 30, "by_ωB97M-V_it_runs": "from the separate reactants to saddle 2", "its_parts_by_ωB97M-V_kJ_per_mol": {"energy_in_a_vacuum": 32.2, "the_continuum": -21.9, "zero_point_energy": 6.4, "thermal_enthalpy": 0.2, "minus_T_times_entropy": 51.3}, "the_same_rise_by_the_structures'_B3LYP-D4_kJ_per_mol": 86.6}, "rates": [{"celsius": 25, "barrier_by_ωB97M-V_kJ_per_mol": 68.1, "log10_of_the_rate_per_second_with_1_mol_per_L_of_etchant_with_its_parts_together": {"ωB97M-V": 0.9, "PBE0-D3(BJ)": 0.5, "r²SCAN-D4": 1.0, "LC-ωPBE-D3(BJ)": -2.5, "ωB97M-V in C-PCM": -1.0}}, {"celsius": 80, "barrier_by_ωB97M-V_kJ_per_mol": 78.3, "log10_of_the_rate_per_second_with_1_mol_per_L_of_etchant_with_its_parts_together": {"ωB97M-V": 1.3, "PBE0-D3(BJ)": 1.0, "r²SCAN-D4": 1.4, "LC-ωPBE-D3(BJ)": -1.6, "ωB97M-V in C-PCM": -0.2}}], "net_reaction": {"about": "That bond's reaction with the neutral reagent, between separate molecules in the continuum with no explicit water, each at 1 mol/L but for water, which is pure. Against eight measured equilibria, ωB97M-V's net reactions are 28 kJ/mol (109%) too favourable for the four in which HF replaces a borate's OH, and 6 (47%) off on average for the rest. Against the NBS tables (Wagman et al., J. Phys. Chem. Ref. Data 11, Suppl. 2, 1982), ωB97M-V in SMD hydrates a lone HF 14 kJ/mol (43%) too weakly, and a water 4 kJ/mol (16%) too strongly, which by itself makes the side with HF too high.", "smiles": "F + O[Si](O)(O)[SiH3] >> O[Si](O)(O)F + [SiH4]", "free_energy_at_25_C_kJ_per_mol": {"ωB97M-V": -163.8, "PBE0-D3(BJ)": -142.8, "r²SCAN-D4": -160.7, "LC-ωPBE-D3(BJ)": -148.9, "CCSD(T)": -160.9, "ωB97M-V in C-PCM": -165.5}, "energy_without_thermal_terms_by_ωB97M-V_kJ_per_mol": -155.5}, "other_saddles_or_held_points": {"about": "These are the structures' own B3LYP-D4 energies, with no thermal terms, above the reactants' complex. None is on the paths above.", "list": [{"between": ["the reactants' complex", "an adduct"], "is_a_saddle": true, "energy_kJ_per_mol": 49.6, "changing_bonds_ang": ["Si–F 2.33", "O–H 1.07", "O–H 1.40"]}, {"between": ["the reactants' complex", "an adduct"], "is_a_saddle": true, "energy_kJ_per_mol": 51.5, "changing_bonds_ang": ["O–H 1.24", "Si–O 1.94", "O–H 1.18"]}, {"between": ["the products' complex", "an intermediate with the bond broken and a new group on the centre"], "is_a_saddle": true, "energy_kJ_per_mol": 68.5, "changing_bonds_ang": ["O–H 1.13", "Si–H 1.97"]}, {"between": ["intermediate 1", "an intermediate with the bond broken and a new group on the centre"], "is_a_saddle": true, "energy_kJ_per_mol": 84.9, "changing_bonds_ang": ["Si–Si 3.15"]}, {"between": ["the products' complex", "an adduct"], "is_a_saddle": true, "energy_kJ_per_mol": 102.8, "changing_bonds_ang": ["Si–Si 3.18", "Si–H 2.59", "O–H 1.04", "O–H 1.52"]}]}, "starts_in_the_search": 7641, "series": ["Si–SiH₃, with OH or SiH₃ on the centre, in which what changes is the number of SiH₃ groups on the centre", "Si–SiH₃, with H or OH on the centre, in which what changes is the number of OH groups on the centre", "Si–SiH₃, with OH or F on the centre, in which what changes is the number of F groups on the centre", "M(OH)₃–M′H₃, in which what changes is the elements M and M′", "Si(OH)₃ bound to a larger piece of Si or SiGe, in which what changes is the group that leaves", "Si(OH)₃ bound to a substituted Si, in which what changes is the group that leaves", "Si(OH)₃ bound to a dopant, in which what changes is the group that leaves", "Si(OH)₃–SiH₃ with each etchant"], "structures_ang": {"the separate cluster": ["O -1.732 -1.015 0.006", "Si -0.203 -0.495 -0.323", "O 0.936 -1.598 0.124", "O -0.298 -0.325 -1.960", "Si 0.374 1.481 0.791", "H -1.951 -1.254 0.920", "H 0.886 -2.505 -0.220", "H 0.492 -0.037 -2.441", "H 0.319 1.281 2.263", "H -0.574 2.564 0.421", "H 1.750 1.904 0.418"], "the reactants' complex": ["O -1.721 -0.881 -1.367", "Si -1.041 -1.733 -0.106", "O -0.598 -0.549 0.950", "O 0.291 -2.544 -0.579", "Si -2.550 -3.258 0.831", "F -1.844 3.058 -0.280", "C 3.608 1.899 0.939", "C 2.333 1.255 0.484", "O 1.929 1.309 -0.682", "O 1.690 0.613 1.433", "O -2.360 1.259 1.690", "O -0.600 1.598 -1.704", "O 2.024 -1.165 -2.079", "H -2.054 -1.360 -2.142", "H -1.281 0.123 1.260", "H 0.835 0.172 1.122", "H -1.893 -4.040 1.911", "H -3.710 -2.529 1.408", "H -3.048 -4.201 -0.205", "H -1.293 2.427 -0.908", "H 3.411 2.530 1.819", "H 4.050 2.493 0.132", "H 4.311 1.110 1.252", "H 0.959 -2.065 -1.148", "H -2.222 1.998 1.056", "H -2.169 1.631 2.565", "H -1.037 0.712 -1.669", "H 0.295 1.461 -1.310", "H 1.994 -0.268 -1.689", "H 1.693 -1.056 -2.985"], "saddle 1": ["O -0.443 2.095 -1.522", "Si -0.512 0.452 -1.071", "O 0.581 0.440 0.170", "O -2.109 0.493 -0.596", "Si 0.060 -0.798 -2.952", "F -0.913 -1.758 -0.478", "C 2.594 -3.922 1.625", "C 1.633 -2.905 1.079", "O 1.749 -1.693 1.297", "O 0.667 -3.405 0.349", "O -0.981 3.725 0.422", "O 0.625 2.488 1.970", "O -3.200 2.541 0.870", "H 0.347 2.371 -2.012", "H 0.714 1.705 1.366", "H -2.384 -0.389 -0.290", "H 0.575 0.066 -4.054", "H -1.122 -1.525 -3.482", "H 1.127 -1.779 -2.628", "H 0.004 -2.667 -0.004", "H 3.343 -3.445 2.267", "H 2.040 -4.688 2.190", "H 3.093 -4.432 0.785", "H 0.895 -0.424 0.545", "H -1.917 3.372 0.670", "H -0.752 3.193 -0.417", "H -0.328 3.340 1.125", "H 1.513 2.874 2.031", "H -3.969 2.921 0.417", "H -2.932 1.754 0.331"], "intermediate 1": ["O -0.486 1.928 -1.434", "Si -0.584 0.227 -0.934", "O 0.595 0.403 0.246", "O -2.188 0.492 -0.480", "Si -0.004 -0.702 -3.012", "F -0.831 -1.531 -0.418", "C 2.659 -3.993 1.638", "C 1.721 -2.932 1.147", "O 1.762 -1.759 1.512", "O 0.830 -3.370 0.273", "O -0.943 3.680 0.293", "O 0.616 2.499 1.966", "O -3.263 2.664 0.761", "H 0.332 2.155 -1.901", "H 0.697 1.705 1.372", "H -2.614 -0.306 -0.134", "H 0.522 0.284 -4.000", "H -1.193 -1.349 -3.640", "H 1.032 -1.762 -2.856", "H 0.208 -2.635 -0.008", "H 3.387 -3.569 2.340", "H 2.079 -4.790 2.131", "H 3.178 -4.448 0.781", "H 0.909 -0.416 0.694", "H -1.896 3.429 0.556", "H -0.734 2.993 -0.486", "H -0.333 3.349 1.045", "H 1.510 2.870 2.032", "H -3.987 3.039 0.236", "H -2.978 1.846 0.279"], "saddle 2": ["O -2.315 -0.150 -3.286", "Si -1.119 0.441 -2.348", "O 0.313 -0.369 -2.385", "O -1.556 1.076 -0.898", "Si -1.812 -2.305 -0.572", "F -0.733 1.798 -3.134", "C 0.445 -1.808 3.129", "C 0.961 -0.747 2.209", "O 1.575 -1.219 1.144", "O 0.812 0.459 2.427", "O 1.614 2.328 0.844", "O -0.528 3.430 0.058", "O 2.362 0.477 -0.795", "H -2.641 -1.021 -3.001", "H 0.179 -1.259 -1.993", "H -1.763 0.433 -0.198", "H -2.227 -1.767 0.794", "H -0.922 -3.437 -0.084", "H -3.064 -3.120 -0.861", "H -0.995 2.652 -0.329", "H -0.361 -2.353 2.614", "H 1.244 -2.531 3.352", "H 0.059 -1.362 4.053", "H 1.891 -0.518 0.502", "H 1.968 1.760 0.086", "H 1.297 1.624 1.513", "H -0.413 4.058 -0.673", "H 0.769 2.826 0.503", "H 3.249 0.376 -1.174", "H 1.711 0.228 -1.496"], "the products' complex": ["O 1.012 -0.378 1.951", "Si 1.506 0.812 0.966", "O 0.252 1.668 0.386", "O 2.425 0.315 -0.266", "Si -1.422 -1.800 -0.201", "F 2.420 1.791 1.866", "C -0.414 0.724 -4.363", "C 0.172 0.848 -2.989", "O -0.621 1.460 -2.127", "O 1.281 0.409 -2.684", "O -1.867 2.042 1.860", "O -1.332 -0.138 3.402", "O 1.977 -2.822 1.785", "H 1.396 -1.301 1.876", "H -0.119 -1.490 -0.830", "H 2.017 0.337 -1.173", "H -1.218 -2.730 0.936", "H -2.062 -0.555 0.280", "H -2.305 -2.446 -1.205", "H -0.467 -0.295 2.960", "H -0.769 1.706 -4.710", "H 0.324 0.314 -5.061", "H -1.290 0.057 -4.313", "H -0.228 1.520 -1.206", "H 2.944 -2.832 1.699", "H -1.818 2.858 2.381", "H -1.114 0.040 4.330", "H -1.768 1.303 2.514", "H -0.566 1.850 0.954", "H 1.654 -3.267 0.985"]}, "run_times": ["search by a learned potential (OrbMol-v2) plus a model of solvation (30 atoms): 969 s on 32 vCPUs (AMD EPYC).", "convergence of saddles, with the descents to their ends, by B3LYP-D4 in C-PCM water, in PySCF, 10 runs (30 atoms): 117 to 1,865 s each on 8 vCPUs (AMD EPYC, Intel Xeon).", "relaxation of the lowest candidates by B3LYP-D4 in C-PCM water, in PySCF, 4 runs (30 atoms): 65 to 570 s each on 8 vCPUs (AMD EPYC).", "vibrations by B3LYP-D4 in C-PCM water, in PySCF, 5 runs (30 atoms): 615 to 1,079 s each on 32 vCPUs (AMD EPYC).", "search by a learned potential (OrbMol-v2) plus a model of solvation, 2 runs (11 to 19 atoms): 36 to 799 s each on 16 vCPUs (AMD EPYC).", "relaxation of the lowest candidates by B3LYP-D4 in C-PCM water, in PySCF, 5 runs (2 to 19 atoms): 12 to 205 s each on 4 vCPUs (AMD EPYC, Intel Xeon).", "vibrations by B3LYP-D4 in C-PCM water, in PySCF, 4 runs (2 to 11 atoms): 7 to 167 s each on 4 vCPUs (AMD EPYC).", "vibrations by B3LYP-D4 in C-PCM water, in PySCF (19 atoms): 214 s on 16 vCPUs (AMD EPYC).", "search by a learned potential (OrbMol-v2) plus a model of solvation, 3 runs (2 to 8 atoms): 11 to 142 s each on 4 vCPUs (AMD EPYC).", "def2-TZVPD single points in PySCF, in four functionals in SMD water, and in ωB97M-V also in C-PCM and a vacuum, 5 runs (30 atoms): 857 to 1,197 s each on 8 vCPUs (AMD EPYC, Intel Xeon).", "def2-TZVPD single points in PySCF, in four functionals in SMD water, and in ωB97M-V also in C-PCM and a vacuum, 5 runs (2 to 19 atoms): 11 to 358 s each on 4 vCPUs (AMD EPYC, Intel Xeon)."]}